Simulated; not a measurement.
{"formula": "InBr", "space_group": "Cmcm", "property": "the electronic and static permittivities, Born charges and optical vibrations at Γ", "method": {"name": "the dielectric response, starting from the crystal as relaxed in BLYP", "program": "our DFT code", "run_in": "BLYP", "as_run": ["Our DFT code calculated the response to a field and the vibrations at Γ by perturbation theory in BLYP, for the relaxed crystal."], "by_quantity": ["birefringence: BLYP, of the electrons alone, at long wavelengths; in size", "refractive index: BLYP, of the electrons alone, at long wavelengths"], "in_general": "Perturbation theory gives the electronic permittivity and, except in most magnets, the Born charges. Where it can't take the ground state's functional, another stands in. Harmonic vibrations give the ions' part. Against measurements, r²SCAN's electronic permittivity was typically 5% off (HSE06's 2%), at worst 31% high or 66% low, and the top frequency 3%. Across 120 crystals, r²SCAN's static permittivity was typically 4% off below 20, and 21% above. Our DFT code gives the electrons' response and force constants. A repeat uses VASP. Our own scripts take slopes where runs give only forces or Berry phases, impose symmetry and sum rules, find the modes, and apply Gonze and Lee's formulas."}, "notes": ["Our DFT code calculated the response to a field and the vibrations at Γ by perturbation theory in BLYP, for the relaxed crystal."], "caution": "Some of these results are doubtful; see the notes after them.", "values": {"electronic_permittivity": 2.8, "static_permittivity": null, "refractive_index": 1.673, "birefringence": 0.458, "lowest_optical_vibration_at_Γ_in_cm⁻¹": 22, "highest_vibration_at_Γ_without_the_longitudinal_shift_in_cm⁻¹": 114, "highest_vibration_at_Γ_with_the_longitudinal_shift_in_cm⁻¹": 122}, "structure": {"cell": {"a": 4.855, "b": 23.321, "c": 4.857}, "sites": [["In", "4c", 0, 0.178, 0.25], ["Br", "4c", 0, 0.3101, 0.25]], "relaxed_in": "BLYP", "starting_structure": "a measured one from the Crystallography Open Database"}, "notes_on_the_results": {"notes": ["Electronic permittivity ε∞, with the ions held: 3.28 along a, 1.83 along b and 3.28 along c, with a mean of 2.80. Well below the gap and above the vibrations, the mean gives a refractive index of 1.673, and the birefringence is 0.458. Light that passes straight through the layers has indices of 1.812 and 1.812, which differ by 0.000.", "Born charges in e, as means over directions: In +1.51 (principal values +0.69, +1.93 and +1.93), Br −1.51 (principal values −1.93, −1.93 and −0.69).", "The static permittivity is too unsure to count as a result. It rests on a polar vibration so soft, at 24 cm⁻¹, that a small error in the forces would change it by more than a fifth. As calculated, the static permittivity would be 52.7 along a, 2.11 along b and 53.5 along c, with a mean of 36.1. The polar vibrations' mean frequency, weighted by what each adds and taken over inverse squares, is only roughly 24 cm⁻¹.", "Optical vibrations at Γ, without the longitudinal shift, in cm⁻¹: 22, 22, 24*, 24*, 38, 38, 46, 79, 114*. Those marked * are infrared-active. The lowest one's kinetic energy is 93% In, and the highest one's 59% Br and 41% In. With the field that a long polar wave brings, the highest frequency in any direction is 122 cm⁻¹."], "on_the_method": {"caveats": ["The static permittivity is too unsure to count as a result. It rests on a polar vibration so soft, at 24 cm⁻¹, that a small error in the forces would change it by more than a fifth.", "Its layers, chains or molecules are all but unbound in this functional, so its volume probably depends on where the relaxation stopped."]}}, "run_times": {"this_calculation": ["Our DFT code, BLYP DFPT Γ-point phonons, permittivity and Born charges with their ground state (4 atoms, 60 k-points, 120-point k-mesh for the field's response in a reduced basis, cell with vacuum): 66 s on 4 vCPUs (AMD EPYC)."]}}